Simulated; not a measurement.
{"formula": "K2Cu2ZrTe4", "space_group": "C222", "property": "Bader charges", "method": {"name": "r²SCAN+rVV10, with Bader's analysis of the density", "program": "our DFT code", "known_error": "In our tests on over 100 crystals, our DFT code's and VASP's mean charges of an element differed by 0.01 e in the median, and by about 0.3 e at most, in perchlorates, where our DFT code's match a calculation with all the electrons."}, "notes": ["A Bader charge is not an oxidation state: in a salt it's usually smaller, and in an alloy it also counts how the atoms share the space.", "Our own script averages the atoms' charges, and gives any maximum of the density on a bond between two like atoms of a non-metal or metalloid to those atoms.", "The values leave out spin–orbit coupling.", "The remaining notes are on the crystal's structure and ground state.", "r²SCAN+rVV10 puts Cu's and Ag's filled d levels too high, so such a compound's gap is typically 0.6 to 1.1 eV too narrow, and can close."], "caution": "The crystal's structure or ground state is in some doubt; see the notes after the results.", "values": {"mean_charges_e": {"K": 0.81, "Cu": 0.12, "Zr": 1.64, "Te": -0.88}, "mean_basin_volumes_Å3": {"K": 22.6, "Cu": 17.0, "Zr": 16.3, "Te": 43.4}}, "structure": {"cell": {"a": 6.124, "b": 14.365, "c": 6.12}, "sites": [["K", "4k", 0.25, 0.25, 0.2444], ["Cu", "2a", 0, 0, 0], ["Cu", "2c", 0.5, 0, 0.5], ["Zr", "2b", 0, 0.5, 0], ["Te", "8l", 0.2391, 0.1062, 0.7389]], "relaxed_in": "r²SCAN+rVV10", "starting_structure": "a calculated one, made by putting other elements into a structure from the Materials Project or the Crystallography Open Database and relaxing it with the learned potential PET-OMat"}, "ground_state": {"method": "r²SCAN+rVV10", "program": "our DFT code", "energy_above_hull_meV_per_atom": 14, "magnetic_order": "none"}, "notes_on_the_results": {"notes": ["The remaining notes are on the crystal's structure and ground state.", "The crystal lies 14 meV per atom above another structure of this formula, one from Alexandria in space group C2/m."]}, "run_times": {"this_property": ["Our DFT code, r²SCAN+rVV10 single point with Bader charges (9 atoms, 144 k-points): 74 s on 4 vCPUs (Intel Xeon)."]}}